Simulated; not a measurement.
{"series": "A free film of a compound in the phase polar orthorhombic (Pca2₁) with (101) faces, 8 layers of cations thick, in a 1×2 cell, at its crystal's own lattice, with 3 × (OH⁻ added on the polarisation's positive face and H⁺ added on its negative one) in the cell", "what_changes": "the compound", "about": "These values are gathered from the members' own records, and the series may have further members that aren't given here. A pair of members is compared in the methods that have both. The methods disagree on it if two put it in opposite orders, each by more than any stated margin, and it's otherwise too close to tell if one is within that margin. Signs are counted likewise. A percentage is null where the mean size is within the margin. Agreement between methods doesn't show that they're right.", "quantities": [{"quantity": "the film's energy over the compound's usual crystal, against free H2O at 0 K, in meV per cation", "methods_and_checks": ["Single points, in VASP unless another code is named, on r²SCAN+rVV10 structures that the learned potential PET-MAD searched, at 0 K with static nuclei. One-shot HSE06 is HSE06's energy and levels on r²SCAN+rVV10's orbitals, without self-consistency. It hasn't been checked against measurements. A search with twice the effort, from another seed, found a lower form, by over 0.02 J/m², in 3 of 34 films with an ending or moved ions that keep their phase. The largest gain was 0.09 J/m², or 8% of their mean surface energy. The records give the forms so found, but a film with no such start may have missed as much."], "members": [{"member": "HfO2", "note": "Its faces have over 11 μC/cm² of uncancelled charge. The bare film that its change counts from is only metastable, 0.27 J/m² over one that has left the phase, in r²SCAN+rVV10.", "r²SCAN+rVV10": 444.2, "r²SCAN": 406.1, "PBEsol": 378.3, "LDA": 401.3, "one-shot HSE06": 400.9}, {"member": "ZrO2", "note": "Its faces have over 11 μC/cm² of uncancelled charge. The bare film that its change counts from is only metastable, 0.24 J/m² over one that has left the phase, in r²SCAN+rVV10.", "r²SCAN+rVV10": 392.9, "r²SCAN": 359.5, "PBEsol": 345.4, "LDA": 365.5, "one-shot HSE06": 372.0}, {"member": "Hf0.5Zr0.5O2", "note": "Its faces have over 11 μC/cm² of uncancelled charge. The bare film that its change counts from is only metastable, 0.21 J/m² over one that has left the phase, in r²SCAN+rVV10.", "r²SCAN+rVV10": 419.4, "r²SCAN": 384.6, "PBEsol": 364.0, "LDA": 384.2, "one-shot HSE06": 390.7}], "agreement": {"margin": 3.0, "all methods": {"on_each_member's_sign": {"agree": 3, "disagree": 0}, "on_each_pair's_order": {"agree": 3, "disagree": 0}}, "r²SCAN against r²SCAN+rVV10": {"on_each_member's_sign": {"agree": 3, "disagree": 0}, "on_each_pair's_order": {"agree": 3, "disagree": 0}, "mean_difference": -35.4, "mean_absolute_difference_as_percent_of_the_mean_size": 8.5, "mean_absolute_difference_in_changes_between_members_as_percent_of_their_mean_size": 9.2}, "PBEsol against r²SCAN+rVV10": {"on_each_member's_sign": {"agree": 3, "disagree": 0}, "on_each_pair's_order": {"agree": 3, "disagree": 0}, "mean_difference": -56.3, "mean_absolute_difference_as_percent_of_the_mean_size": 13.4, "mean_absolute_difference_in_changes_between_members_as_percent_of_their_mean_size": 35.9}, "LDA against r²SCAN+rVV10": {"on_each_member's_sign": {"agree": 3, "disagree": 0}, "on_each_pair's_order": {"agree": 3, "disagree": 0}, "mean_difference": -35.2, "mean_absolute_difference_as_percent_of_the_mean_size": 8.4, "mean_absolute_difference_in_changes_between_members_as_percent_of_their_mean_size": 30.2}, "one-shot HSE06 against r²SCAN+rVV10": {"on_each_member's_sign": {"agree": 3, "disagree": 0}, "on_each_pair's_order": {"agree": 3, "disagree": 0}, "mean_difference": -31.0, "mean_absolute_difference_as_percent_of_the_mean_size": 7.4, "mean_absolute_difference_in_changes_between_members_as_percent_of_their_mean_size": 43.7}}}, {"quantity": "the film's gap, in eV", "methods_and_checks": ["Single points, in VASP unless another code is named, on r²SCAN+rVV10 structures that the learned potential PET-MAD searched, at 0 K with static nuclei. One-shot HSE06 is HSE06's energy and levels on r²SCAN+rVV10's orbitals, without self-consistency. The crystals' ionisation energies in HSE06, one-shot or self-consistent, against 9 from photoemission on oxides and GaN: 7% off on average (our mark is 10%), and 3 are too large in size; the changes between them are 71% off (mark 50%), and 24 of 27 go the right way. This missed our marks. A search with twice the effort, from another seed, found a lower form, by over 0.02 J/m², in 3 of 34 films with an ending or moved ions that keep their phase. The largest gain was 0.09 J/m², or 8% of their mean surface energy. The records give the forms so found, but a film with no such start may have missed as much. With hydrogen on the faces, the levels depend on which of several nearly tied arrangements is lowest. In 33 of our first 94 watered films with several forms, those within 0.1 eV of each other differed by over 0.5 eV in the vacuum's step, and by up to 1.9 eV, or 30% of an ionisation energy. One-shot gaps are wider than self-consistent ones by 10% in TiO2, 32% in CeO2, and within 5% of them in our other compounds that had both."], "members": [{"member": "HfO2", "note": "Its faces have over 11 μC/cm² of uncancelled charge. The bare film that its change counts from is only metastable, 0.27 J/m² over one that has left the phase, in r²SCAN+rVV10.", "r²SCAN+rVV10": 3.78, "one-shot HSE06": 4.79}, {"member": "ZrO2", "note": "Its faces have over 11 μC/cm² of uncancelled charge. The bare film that its change counts from is only metastable, 0.24 J/m² over one that has left the phase, in r²SCAN+rVV10.", "r²SCAN+rVV10": 3.61, "one-shot HSE06": 4.74}, {"member": "Hf0.5Zr0.5O2", "note": "Its faces have over 11 μC/cm² of uncancelled charge. The bare film that its change counts from is only metastable, 0.21 J/m² over one that has left the phase, in r²SCAN+rVV10.", "r²SCAN+rVV10": 3.58, "one-shot HSE06": 4.59}], "agreement": {"margin": 0.05, "one-shot HSE06 against r²SCAN+rVV10": {"on_each_member's_sign": {"agree": 3, "disagree": 0}, "on_each_pair's_order": {"agree": 1, "disagree": 0, "too_close_to_tell": 2}, "mean_difference": 1.05, "mean_absolute_difference_as_percent_of_the_mean_size": 28.7, "mean_absolute_difference_in_changes_between_members_as_percent_of_their_mean_size": 60.0}}}, {"quantity": "the energy of the change from the bare film, against free H2O at 0 K, in eV for each pair of charges", "methods_and_checks": ["Single points, in VASP unless another code is named, on r²SCAN+rVV10 structures that the learned potential PET-MAD searched, at 0 K with static nuclei. One-shot HSE06 is HSE06's energy and levels on r²SCAN+rVV10's orbitals, without self-consistency. It hasn't been checked against measurements. A search with twice the effort, from another seed, found a lower form, by over 0.02 J/m², in 3 of 34 films with an ending or moved ions that keep their phase. The largest gain was 0.09 J/m², or 8% of their mean surface energy. The records give the forms so found, but a film with no such start may have missed as much."], "members": [{"member": "HfO2", "note": "Its faces have over 11 μC/cm² of uncancelled charge. The bare film that its change counts from is only metastable, 0.27 J/m² over one that has left the phase, in r²SCAN+rVV10.", "r²SCAN+rVV10": -2.917, "r²SCAN": -2.682, "PBEsol": -2.571, "LDA": -2.92, "one-shot HSE06": -2.339}, {"member": "ZrO2", "note": "Its faces have over 11 μC/cm² of uncancelled charge. The bare film that its change counts from is only metastable, 0.24 J/m² over one that has left the phase, in r²SCAN+rVV10.", "r²SCAN+rVV10": -2.793, "r²SCAN": -2.565, "PBEsol": -2.378, "LDA": -2.771, "one-shot HSE06": -2.19}, {"member": "Hf0.5Zr0.5O2", "note": "Its faces have over 11 μC/cm² of uncancelled charge. The bare film that its change counts from is only metastable, 0.21 J/m² over one that has left the phase, in r²SCAN+rVV10.", "r²SCAN+rVV10": -2.699, "r²SCAN": -2.456, "PBEsol": -2.316, "LDA": -2.66, "one-shot HSE06": -2.061}], "agreement": {"margin": 0.03, "all methods": {"on_each_member's_sign": {"agree": 3, "disagree": 0}, "on_each_pair's_order": {"agree": 3, "disagree": 0}}, "r²SCAN against r²SCAN+rVV10": {"on_each_member's_sign": {"agree": 3, "disagree": 0}, "on_each_pair's_order": {"agree": 3, "disagree": 0}, "mean_difference": 0.235, "mean_absolute_difference_as_percent_of_the_mean_size": 8.4, "mean_absolute_difference_in_changes_between_members_as_percent_of_their_mean_size": 6.9}, "PBEsol against r²SCAN+rVV10": {"on_each_member's_sign": {"agree": 3, "disagree": 0}, "on_each_pair's_order": {"agree": 3, "disagree": 0}, "mean_difference": 0.381, "mean_absolute_difference_as_percent_of_the_mean_size": 13.6, "mean_absolute_difference_in_changes_between_members_as_percent_of_their_mean_size": 31.7}, "LDA against r²SCAN+rVV10": {"on_each_member's_sign": {"agree": 3, "disagree": 0}, "on_each_pair's_order": {"agree": 3, "disagree": 0}, "mean_difference": 0.0193, "mean_absolute_difference_as_percent_of_the_mean_size": 0.8, "mean_absolute_difference_in_changes_between_members_as_percent_of_their_mean_size": 19.3}, "one-shot HSE06 against r²SCAN+rVV10": {"on_each_member's_sign": {"agree": 3, "disagree": 0}, "on_each_pair's_order": {"agree": 3, "disagree": 0}, "mean_difference": 0.606, "mean_absolute_difference_as_percent_of_the_mean_size": 21.6, "mean_absolute_difference_in_changes_between_members_as_percent_of_their_mean_size": 27.5}}}, {"quantity": "the vacuum's level beside the polarisation's negative face, over that beside its positive one, in eV", "methods_and_checks": ["Single points, in VASP unless another code is named, on r²SCAN+rVV10 structures that the learned potential PET-MAD searched, at 0 K with static nuclei. One-shot HSE06 is HSE06's energy and levels on r²SCAN+rVV10's orbitals, without self-consistency. It hasn't been checked against measurements. A search with twice the effort, from another seed, found a lower form, by over 0.02 J/m², in 3 of 34 films with an ending or moved ions that keep their phase. The largest gain was 0.09 J/m², or 8% of their mean surface energy. The records give the forms so found, but a film with no such start may have missed as much. With hydrogen on the faces, the levels depend on which of several nearly tied arrangements is lowest. In 33 of our first 94 watered films with several forms, those within 0.1 eV of each other differed by over 0.5 eV in the vacuum's step, and by up to 1.9 eV, or 30% of an ionisation energy."], "members": [{"member": "HfO2", "note": "Its faces have over 11 μC/cm² of uncancelled charge. The bare film that its change counts from is only metastable, 0.27 J/m² over one that has left the phase, in r²SCAN+rVV10.", "r²SCAN+rVV10": -0.83, "r²SCAN": -0.83, "PBEsol": -0.77, "LDA": -0.78}, {"member": "ZrO2", "note": "Its faces have over 11 μC/cm² of uncancelled charge. The bare film that its change counts from is only metastable, 0.24 J/m² over one that has left the phase, in r²SCAN+rVV10.", "r²SCAN+rVV10": -0.9, "r²SCAN": -0.9, "PBEsol": -0.83, "LDA": -0.82}, {"member": "Hf0.5Zr0.5O2", "note": "Its faces have over 11 μC/cm² of uncancelled charge. The bare film that its change counts from is only metastable, 0.21 J/m² over one that has left the phase, in r²SCAN+rVV10.", "r²SCAN+rVV10": -1.09, "r²SCAN": -1.09, "PBEsol": -1.0, "LDA": -0.97}], "agreement": {"margin": 0.05, "all methods": {"on_each_member's_sign": {"agree": 3, "disagree": 0}, "on_each_pair's_order": {"agree": 2, "disagree": 0, "too_close_to_tell": 1}}, "r²SCAN against r²SCAN+rVV10": {"on_each_member's_sign": {"agree": 3, "disagree": 0}, "on_each_pair's_order": {"agree": 3, "disagree": 0}, "mean_difference": 0.0, "mean_absolute_difference_as_percent_of_the_mean_size": 0.0, "mean_absolute_difference_in_changes_between_members_as_percent_of_their_mean_size": 0.0}, "PBEsol against r²SCAN+rVV10": {"on_each_member's_sign": {"agree": 3, "disagree": 0}, "on_each_pair's_order": {"agree": 3, "disagree": 0}, "mean_difference": 0.0733, "mean_absolute_difference_as_percent_of_the_mean_size": 7.8, "mean_absolute_difference_in_changes_between_members_as_percent_of_their_mean_size": 11.5}, "LDA against r²SCAN+rVV10": {"on_each_member's_sign": {"agree": 3, "disagree": 0}, "on_each_pair's_order": {"agree": 2, "disagree": 0, "too_close_to_tell": 1}, "mean_difference": 0.0833, "mean_absolute_difference_as_percent_of_the_mean_size": 8.9, "mean_absolute_difference_in_changes_between_members_as_percent_of_their_mean_size": 26.9}}}, {"quantity": "the polar shift in the film's middle, as a percentage of the crystal's", "methods_and_checks": ["Single points, in VASP unless another code is named, on r²SCAN+rVV10 structures that the learned potential PET-MAD searched, at 0 K with static nuclei. One-shot HSE06 is HSE06's energy and levels on r²SCAN+rVV10's orbitals, without self-consistency. It hasn't been checked against measurements. A search with twice the effort, from another seed, found a lower form, by over 0.02 J/m², in 3 of 34 films with an ending or moved ions that keep their phase. The largest gain was 0.09 J/m², or 8% of their mean surface energy. The records give the forms so found, but a film with no such start may have missed as much. With hydrogen on the faces, the levels depend on which of several nearly tied arrangements is lowest. In 33 of our first 94 watered films with several forms, those within 0.1 eV of each other differed by over 0.5 eV in the vacuum's step, and by up to 1.9 eV, or 30% of an ionisation energy."], "members": [{"member": "HfO2", "note": "Its faces have over 11 μC/cm² of uncancelled charge. The bare film that its change counts from is only metastable, 0.27 J/m² over one that has left the phase, in r²SCAN+rVV10.", "r²SCAN+rVV10": 137.0}, {"member": "ZrO2", "note": "Its faces have over 11 μC/cm² of uncancelled charge. The bare film that its change counts from is only metastable, 0.24 J/m² over one that has left the phase, in r²SCAN+rVV10.", "r²SCAN+rVV10": 141.0}, {"member": "Hf0.5Zr0.5O2", "note": "Its faces have over 11 μC/cm² of uncancelled charge. The bare film that its change counts from is only metastable, 0.21 J/m² over one that has left the phase, in r²SCAN+rVV10.", "r²SCAN+rVV10": 140.0}]}]}